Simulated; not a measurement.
{"formula": "Rb2AmTa2O7", "space_group": "I4/mmm", "property": "orbital make-up of the electronic states", "method": {"name": "r²SCAN, with Löwdin's projections of the states", "program": "our DFT code", "known_error": "In our tests on 61 crystals, our DFT code and VASP agreed within 0.05 eV on a centre and 1 point on a share nine times in ten, but another choice of orbitals often changes a share by 10 to 60% of itself, and typically moves a centre by 0.1 eV, or by 0.3 for an early metal's d and 0.7 for a metal's p."}, "notes": ["Our DFT code projects the states on free atoms' orbitals, made orthogonal by Löwdin's method, and our own script averages over energy, so counts and shares are approximate.", "A shell's centre is the mean energy of the middle 80% of its filled states, over all its element's atoms, and its marks are the means around their 10% and 90% points. Its count includes its share of the bonds, so a formally empty shell has one too.", "What a shell has below the lowest energy that is counted, as in the 2s bands of N, O and F, is left out, so its count can be short.", "Energies are from the Fermi level, and states are counted down to −12 eV, or −17 for Rb 4p. A shell may have gaps between its marks, so its centre is a mean and needn't be a level. Weight in a distant band can pull a mark far out, and the centre too.", "In reality the 5f states of Am are much changed by spin–orbit coupling and by correlation, which are left out, so their figures are only a rough guide.", "Densities of states are of both spins, and are converged to about 5%, except beside narrow peaks and in dips. Those at the Fermi level are averaged over about 0.1 eV, so beside a steep edge they take in its tail.", "The empty d shell of Rb isn't projected on, though those of Ca, Sr and Ba are. So the other atoms' figures take in part of that weight, and can read up to about a fifth higher than they would beside one of those three.", "The rest of the states lies in shells that aren't named, such as most elements' outer s, or in no orbital, as between the atoms. Most metals' empty p shells aren't projected on, so their neighbours' counts and shares take in part of that weight.", "The d shell of Am is wide enough to take in part of the neighbours' states, so its weight in the filled states and at the Fermi level can be too high.", "These states are calculated without spin–orbit coupling, which would split Rb 4p and Ta 5d.", "The remaining notes are on the crystal's structure and ground state.", "Nearly all the compounds of Am from which the hull is built are copies of like elements' compounds, so a missing competing phase is likelier than usual.", "A partly filled 5f shell has several states in r²SCAN, and a calculation can end in one that is up to 0.1 eV per atom above the lowest, with another gap and another ranking of the magnetic orders. In our tests against measurement, r²SCAN bound trivalent americium too weakly, by about 0.8 eV for each Am atom, and tetravalent by 0.4. So it can make americium divalent where it really isn't.", "The ground state's moments on americium are the spins alone, without the orbital moments that spin–orbit coupling brings. In trivalent americium, the usual kind, the orbital moment cancels the spin, so americium may really have no moment.", "r²SCAN puts the filled 5f levels of americium too high and the empty ones too low, which can close a gap.", "The ground state's two gaps alone don't show whether spin–orbit coupling has inverted the bands.", "Without a U, r²SCAN can turn an insulating oxide or halide with moments into a metal.", "r²SCAN can give a metal moments that are too large, or that the real one lacks, and can choose the wrong order."], "caution": "Some of these results are doubtful; see the notes after them.", "structure": {"cell": {"a": 4.004, "c": 22.549}, "sites": [["Rb", "4e", 0, 0, 0.1929], ["Am", "2a", 0, 0, 0], ["Ta", "4e", 0, 0, 0.4071], ["O", "2b", 0, 0, 0.5], ["O", "4e", 0, 0, 0.3249], ["O", "8g", 0, 0.5, 0.0833]], "relaxed_in": "r²SCAN", "starting_structure": "a guess, made by putting other elements into another crystal's structure, with its cell estimated from like compounds, by learned potentials and a fit to DFT's volumes"}, "values": {"filled_shells": {"Rb 4p": {"electrons_per_atom": 5.9, "centre_eV": -12.46, "lower_mark_eV": -12.8, "upper_mark_eV": -12.2}, "Am 6d": {"electrons_per_atom": 0.8, "centre_eV": -5.87, "lower_mark_eV": -7.7, "upper_mark_eV": -4.0}, "Am 5f": {"electrons_per_atom": 6.8, "centre_eV": -0.27, "lower_mark_eV": -0.7, "upper_mark_eV": -0.1}, "Ta 5d": {"electrons_per_atom": 2.4, "centre_eV": -6.6, "lower_mark_eV": -8.2, "upper_mark_eV": -3.9}, "O 2p": {"electrons_per_atom": 4.9, "centre_eV": -5.33, "lower_mark_eV": -7.6, "upper_mark_eV": -3.8}}, "states_at_the_fermi_level_per_eV_per_atom": 0.22, "mean_states_per_eV_per_atom_in_ranges_from_the_fermi_level": {"−1.5 to 0 eV": 0.39, "−0.3 to 0 eV": 0.87, "0 to 0.3 eV": 0.079, "0 to 1.5 eV": 0.14}, "shares_at_the_fermi_level_percent": {"Am 5f": 90, "O 2p": 6, "Ta 5d": 3, "the rest": 1}, "states_at_the_fermi_level_per_eV_per_atom_of_its_element": {"Am 6d": 0.009, "Am 5f": 2.33, "Ta 5d": 0.044, "O 2p": 0.021}}, "ground_state": {"method": "r²SCAN", "program": "our DFT code", "energy_above_hull_meV_per_atom": 0, "magnetic_order": "antiferromagnetic"}, "notes_on_the_results": {"notes": ["Averaged over about 0.1 eV, the curve that gives the ranges' means has 0.389 at its own Fermi level, so the figures at the Fermi level depend much on how the states are smeared and sampled.", "Within 1.5 eV of the Fermi level the density of states, per eV and atom and averaged over about 0.1 eV, is highest (1.85) at −0.30 eV. It stays above half of that from −0.42 to −0.12 eV. Unaveraged, it is under 0.002, as in a gap or a very light band, from about −3.30 to −0.70 eV."]}, "run_times": {"this_property": ["Our DFT code, r²SCAN single point with density of states (24 atoms, 7×7×7 k-mesh, 12×12×12 k-mesh for the density of states, spin-polarised): 4.1 min on 16 vCPUs (Intel Xeon)."]}}